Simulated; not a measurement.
{"formula": "CaZr2S4", "space_group": "Cmcm", "property": "optical response and colour of a metal", "method": {"name": "r²SCAN", "program": "dft", "known_error": "In our tests on 21 metals, its reflectance near 633 nm missed the measured one by 4 percentage points in the median, but by 19 to 28 in copper, TiN and AuAl₂, and in an earlier test by 38 in VN."}, "notes": ["The spectrum is that of independent particles, without local fields or spin–orbit coupling. The free electrons' damping isn't calculated, but taken as 0.1 eV. The transitions between bands are smeared by 0.1 eV, and their lifetimes, which would smooth peaks and dips, are left out.", "A reflectance is a flat surface's at normal incidence, and the colour is that of its mirror reflection in daylight. They and ε are means over polarisations. The film is free-standing and has that mean ε, and the sunlight is AM1.5G. The sphere is far smaller than the wavelength, and a value for a range is a mean over photon energy. The dip is the lowest clear local minimum from 390 to 750 nm, and its place is only rough.", "The lowest plasmon is taken as the first energy at which ε₁ rises through zero with an ε₂ under 2, or under 5 if that zero is sharp. The strongest peak of energy loss can lie far higher."], "values": {"unscreened_plasma_energy_of_free_electrons_eV": 2.36, "least_unscreened_plasma_energy_over_polarisations_eV": 1.49, "polarisation_of_plasmon_and_onset": "along a", "lowest_plasmon_eV": 1.77, "interband_onset_eV": null, "width_of_clear_window_above_plasmon_eV": 0.0, "reflectance_percent": {"450 nm": 21, "550 nm": 24, "633 nm": 26, "650 nm": 26}, "permittivity_at_633_nm": {"ε1": 6.5, "ε2": 6.8}, "dip_in_reflectance": {"wavelength_nm": 440, "reflectance_percent": 21}, "interband_ε2": {"0.5 eV": 33, "0.75 eV": 12, "1 eV": 5.6, "1.25 eV": 4.0, "1.5 eV": 3.2, "2 eV": 7.1, "3 eV": 3.4, "5 eV": 7.4}, "colour_CIELAB": {"L*": 57, "a*": 2, "b*": 4, "C*": 4}, "sunlight_absorbed_by_an_opaque_piece_percent": 65, "daylight_through_a_10_nm_film_percent": 58, "width_of_hyperbolic_range_eV": 0.52, "absorption_of_a_small_sphere_in_water_um2_per_um3": {"400 to 700 nm": 11, "700 to 1350 nm": 13}, "mean_interband_ε2_from_800_to_2500_nm": 9.6}, "structure": {"cell": {"a": 3.733, "b": 12.102, "c": 12.897}, "sites": [["Ca", "4c", 0, 0.1184, 0.25], ["Zr", "8f", 0, 0.3743, 0.0625], ["S", "4a", 0, 0, 0], ["S", "4c", 0, 0.4475, 0.25], ["S", "8f", 0, 0.2713, 0.6159]], "relaxed_in": "r²SCAN", "starting_structure": "a calculated one from the Alexandria database"}, "ground_state": {"method": "r²SCAN", "program": "dft", "energy_above_hull_meV_per_atom": 66, "magnetic_order": "none"}, "notes_on_the_results": {"notes": ["The free electrons' plasma energy is 2.36 eV (3.3 along a, 1.9 along b and 1.5 along c). The plasmon is given for light polarised along a, where the crystal conducts best. With the transitions between bands, the lowest plasmon lies at 1.77 eV, where that polarisation's ε₁ rises through zero and ε₂, with the free electrons' part, is 1.8. By axis, the lowest plasmons are: 1.77 eV along a, none under 8 eV (a zero at 0.81 eV is too damped) along b and none under 8 eV (a zero at 0.47 eV is too damped) along c.", "Up to 8 eV, the mean ε₂ of the transitions between bands has local peaks of 7.2 at 2.0 eV, 7.6 at 3.4 eV, 7.5 at 5.1 eV and 7.5 at 6.8 eV. For light polarised along a, the ε₂ of the transitions between bands is already over 1 at 0.3 eV, the lowest energy that is looked at, so no onset is given. It is over 1 at the plasmon, so no clear window, in which it would stay under 1, opens there.", "At 633 nm, by axis, ε is 1.7 + 1.9i along a, 10 + 13i along b and 7.5 + 5.1i along c. Depending on the polarisation, it reflects 10% along a, 42% along b and 27% along c, a contrast of 32 points.", "Between 0.5 and 5 eV, a small sphere of it in water absorbs with its most prominent peak at 1.52 eV, where its cross-section for each volume is 27 μm² per μm³ and ε is −3.3 + 2.2i for the polarisation that absorbs most. The sphere's plasmon needs ε₁ near −3.5 and a small ε₂.", "From 1.09 eV to 1.61 eV the crystal is hyperbolic: ε₁ is negative for one polarisation and positive for another, and in both larger in size than ε₂. The loss matters least at 1.43 eV, where ε is −4.8 + 2.5i along a, 8.3 + 4.4i along b and 6.4 + 3.5i along c. Its lower end is set by the positive ε₁, and just beyond it ε is 5.2 + 5.2i along b. Its upper end is set by the negative ε₁, and just beyond it ε is −1.8 + 1.9i along a."]}, "run_times": {"this_property": ["r²SCAN single point with independent-particle optics (14 atoms, 216 k-points, 108-point k-mesh for the optics, 173 bands, k·p interpolation between the k-points): 2.4 min on 4 vCPUs (AMD EPYC)."]}}